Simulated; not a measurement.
{"formula": "Cu2CoF6", "space_group": "C2/m", "property": "relaxed structure and formation energy", "method": {"name": "r²SCAN+U (U = 2.3 eV on Co)", "program": "dft", "known_error": "On oxides and halides with a U in our tests, it missed measured formation enthalpies by 0.03 eV per atom and volumes by 1% on average. Its competing phases and elements may have used any of our builds. Put on one zero, their energies agreed within 0.13 meV per atom in nine of ten, but about one magnetic run in fifty ended in another state."}, "notes": ["The hull is built from a list of measured and predicted phases of these elements, in the same method. Most of those were relaxed by a learned potential and then loosely by DFT, which in a few left the potential's cell as it was.", "The energies of the metals with a U, and of O₂, F₂ and Cl₂, each have a shift that is fitted to measured formation enthalpies.", "In our tests on fluorides of Cr and Co, the method favoured the metal's higher valence by about 0.2 eV per metal atom, which bears on the energy above the hull.", "A label such as F1 counts that element's sites, in the structure's order.", "The formation energy is relative to fcc Cu, Co's fitted energy and F₂'s fitted energy.", "Our list of phases has no other structure of this formula, so none was compared.", "Its gap is called direct or indirect in the zone of the magnetic cell, which is twice as large as the crystal's primitive cell and folds its bands.", "r²SCAN+U can choose the wrong magnetic order, or give one to a crystal that really has none."], "caution": "Some of these results are doubtful; see the notes after them.", "values": {"formation_energy_eV_per_atom": -1.95, "energy_above_hull_meV_per_atom": 69, "band_gap_eV": 1.73, "gap_is_direct": true, "least_direct_gap_eV": 1.73, "density_g_per_cm3": 4.58, "volume_Å3_per_atom": 12.07, "magnetic_order": "antiferromagnetic", "kind_of_order_is_decided_in_this_method": true, "net_moment_μB_per_formula_unit": 0.0, "dimensions_of_bonding": 3, "is_polar": false, "nearest_neighbours_Å": {"Cu–F": 1.87, "Co–F": 1.97}, "neighbours": {"Cu": "6 F (4 at 1.87 to 1.93, 1 at 2.24 and 1 at 2.51 Å) [CuF₆ octahedron, uneven bonds, angles 78 to 109°]", "Co": "6 F (2 at 1.97 and 4 at 2.22 Å, the nearest two 180° apart)", "F1": "2 Cu at 1.93 and 2.24 Å and 1 Co at 1.97 Å", "F2": "3 Cu (2 at 1.87 and 1 at 2.51 Å, the nearest two 164° apart)", "F3": "1 Cu at 1.89 Å and 2 Co at 2.22 Å"}, "shortest_distances_of_other_pairs_Å": {"Cu–Cu": 3.23, "Cu–Co": 3.46, "Co–Co": 3.7}, "lowest_mixture_of_other_formulas": [{"formula": "CuF2", "space_group": "P2_1/c", "share_of_atoms": 0.667, "formation_energy_eV_per_atom": -1.847, "structure_is_from": "the Materials Project"}, {"formula": "CoF2", "space_group": "P4_2/mnm", "share_of_atoms": 0.333, "formation_energy_eV_per_atom": -2.363, "structure_is_from": "the Materials Project"}], "energy_above_that_mixture_meV_per_atom": 69}, "structure": {"cell": {"a": 10.532, "b": 3.695, "c": 6.597, "beta": 122.16}, "sites": [["Cu", "4i", 0.1801, 0, 0.6263], ["Co", "2a", 0, 0, 0], ["F", "4i", -0.0068, 0, 0.6953], ["F", "4i", 0.2982, 0, 0.3808], ["F", "4i", 0.3655, 0, 0.9228]], "relaxed_in": "r²SCAN+U (U = 2.3 eV on Co)", "before_relaxation": {"source": "a calculated one from the Alexandria database", "space_group": "C2/m", "cell": {"a": 10.775, "b": 3.723, "c": 6.655, "beta": 122.6}, "sites": [["Cu", "4i", 0.1779, 0, 0.6293], ["Co", "2a", 0, 0, 0], ["F", "4i", 0.0008, 0, 0.6988], ["F", "4i", 0.2881, 0, 0.3872], ["F", "4i", 0.367, 0, 0.9283]]}}, "notes_on_the_results": {"notes": ["DFT reaches this structure both by itself and after a learned potential has taken the relaxation's first steps. No distortion of lower symmetry was looked for, except any that an order of spins or orbitals brings, so the crystal may be unstable against one.", "Through its 6 F, Cu shares edges with 3 Cu, and corners with 2 Cu (Cu–F–Cu 164°) and 4 Co. Through its 6 F, Co shares edges with 2 Co, and corners with 8 Cu.", "In its magnetic order, a distortion shifts atoms by up to 0.02 Å, which is averaged out in the structure that is given. Before that averaging, Co has 6 F (2 at 1.97, 2 at 2.20 and 2 at 2.23 Å).", "Occupations of the d shells' natural orbitals, out of 1 for each spin, with U = 2.3 eV on Co: Co, majority 1.00 × 4, 0.99 and minority 1.00 × 2, 0.10, 0.06, 0.03.", "The electrons with a U may settle in several states, and this is the lowest that a search found in this cell.", "The crystal has moments on Cu, which has no U, and in our tests on such compounds the gap in r²SCAN+U was typically a third of HSE06's."]}, "run_times": {"relaxation_and_ground_state": ["The learned potential PET-OMat, first guess at the structure, which DFT may not use (9 atoms): 7 s on 4 vCPUs (Intel Xeon).", "r²SCAN+U single point, 13 runs: from 13 s (9 atoms, 192 k-points, light settings) to 25 s (9 atoms, 240 k-points, spin-polarised, light settings) on 4 vCPUs (AMD EPYC), summing to 4.4 min.", "r²SCAN+U single point, 17 runs (spin-polarised): from 10 s (18 atoms, 96 k-points, light settings) to 52 s (36 atoms, 60 k-points, light settings) on 16 vCPUs (AMD EPYC), summing to 6.5 min.", "r²SCAN+U search for the lowest filling of the orbitals, 3 runs (spin-polarised, light settings): from 20 s (18 atoms, 12 k-points) to 2.6 min (9 atoms, 30 k-points) on 4 vCPUs (AMD EPYC), summing to 5.0 min.", "r²SCAN+U relaxation, 4 runs (spin-polarised): from 10 s (9 atoms, 192 k-points, 2 steps) to 24 s (18 atoms, 48 k-points, 7 steps) on 16 vCPUs (AMD EPYC), summing to 60 s.", "r²SCAN+U single point, 2 runs (9 atoms, spin-polarised): 32 s (100 k-points) and 39 s (108 k-points) on 4 vCPUs (AMD EPYC).", "r²SCAN+U single point (36 atoms, 64 k-points, spin-polarised, light settings): 21 s on 16 vCPUs (AMD EPYC).", "r²SCAN+U single point with band energies, 3 runs (18 atoms, 210 k-points, spin-polarised): from 31 s (bands at 39 k-points) to 57 s (bands at 189 k-points) on 16 vCPUs (AMD EPYC), summing to 2.2 min.", "Together these used 3.4 vCPU-hours."]}}